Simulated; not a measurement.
{"formula": "Cu3MgFe2O8", "space_group": "R-3m", "property": "vacancy", "of": {"defect": "O vacancy", "site": ["O", "6c", 0, 0, 0.2479], "charge": 0}, "method": {"name": "r²SCAN+U (U = 2.5 eV on Fe) supercell, relaxed in a fixed cell", "program": "dft", "known_error": ""}, "notes": ["It is in a ferrimagnetic supercell of 84 atoms that repeats every 10.1 Å.", "The crystal is a metal, so the vacancy's electrons weren't started on chosen atoms, where a U might hold them.", "With a U, the energy of elemental O has a shift that is fitted to measured formation enthalpies.", "In the compound the chemical potential of O is at most its element's, and wherever it is lower, the vacancy costs less by as much.", "An element's sites are numbered in the order in which the structure lists them.", "The remaining notes are on the crystal's structure and ground state.", "r²SCAN binds monovalent Cu in oxides too weakly against divalent Cu and the metal, by about 0.1 eV for each Cu atom in our test against measurement. So it makes Cu₂O unstable against CuO and Cu, though the real one is stable.", "r²SCAN+U can choose the wrong magnetic order, or give one to a crystal that really has none."], "caution": "Some of these results are doubtful; see the notes after them.", "structure": {"cell": {"a": 5.864, "c": 14.327}, "sites": [["Cu", "9d", 0.5, 0, 0.5], ["Mg", "3a", 0, 0, 0], ["Fe", "6c", 0, 0, 0.3794], ["O", "6c", 0, 0, 0.2479], ["O", "18h", 0.158, 0.842, 0.089]], "relaxed_in": "r²SCAN+U (U = 2.5 eV on Fe)", "starting_structure": "a calculated one, made by putting other elements into a structure from the Materials Project or the Crystallography Open Database and relaxing it with the learned potential PET-OMat"}, "values": {"formation_energy_with_its_atom_put_in_its_element_eV": 1.83, "the_same_with_no_atom_moved_eV": 2.54, "element_as": "O₂'s fitted energy", "change_of_net_moment_muB": 0.0}, "ground_state": {"method": "r²SCAN+U", "program": "dft", "energy_above_hull_meV_per_atom": 21, "magnetic_order": "ferrimagnetic"}, "notes_on_the_results": {"notes": ["Those differ slightly, which adds to the error of any difference between the runs, and can by itself fail a check.", "Of the sites that DFT relaxed, the cheapest is O1.", "Relaxing moves the nearest atoms: 1 Fe by 0.49 Å outwards; 3 Cu by 0.02 Å inwards. The distances that shorten by 0.4 Å or more, to under 3.6 Å, are 1 Fe–Fe from 3.46 to 2.95 Å and 2 Fe–O from 3.35 to 2.95 Å.", "A learned potential (PET-OMat) gave DFT its first guesses, and found no other low minimum by pushing the atoms around this vacancy. From the undistorted crystal, DFT reached the same energy. Also relaxed: O2 from the undistorted crystal, 0.76 eV higher (its largest move is Fe's 0.43 Å and its shortest new contact is Fe–Fe at 3.18 Å); O2 from its first guess, 0.78 eV higher (its largest move is Fe's 1.01 Å and its shortest new contact is Fe–O at 2.08 Å). That comparison is only on the relaxation's coarser k-points.", "The remaining notes are on the crystal's structure and ground state.", "The crystal comes out as a metal with its U, which suits insulators: a U favours moments, and an order of charges or orbitals that would open a gap can be missed."]}, "run_times": {"this_property": ["The learned potential PET-OMat, relaxations of a supercell with a vacancy (83 atoms, 2 defect positions): 59 s on 16 vCPUs (AMD EPYC).", "r²SCAN+U relaxation in a fixed cell, 5 runs (3×3×3 k-mesh, spin-polarised): from 4.0 min (84 atoms, 5 steps) to 16 min (83 atoms, 8 steps) on 16 vCPUs, summing to 48 min.", "r²SCAN+U single point, 3 runs (spin-polarised): from 36 s (14 atoms, 1,152 k-points) to 5.6 min (83 atoms, 3×3×3 k-mesh) on 16 vCPUs (AMD EPYC), summing to 11 min.", "r²SCAN+U single point (14 atoms, 162 k-points, spin-polarised): 22 s on 4 vCPUs (AMD EPYC).", "r²SCAN+U single point (83 atoms, 192 k-points, spin-polarised): 39 min on 32 vCPUs (Intel Xeon).", "Together these used 37 vCPU-hours.", "Its runs, timed or not, include those on the perfect crystal, but not any shared ones behind its element's energy."]}}